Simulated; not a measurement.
{"formula": "RbTbCdBr6", "space_group": "P-31c", "property": "relaxed structure and formation energy", "method": {"name": "r²SCAN+rVV10", "program": "our DFT code"}, "notes": ["A learned potential took the relaxation's first steps, and DFT finished it. No distortion of lower symmetry was looked for, except any that an order of spins or orbitals brings, so the crystal may be unstable against one.", "The hull is built from a list of measured and predicted phases of these elements, in the same method. Most of those were relaxed by a learned potential and then loosely by DFT, which in a few left the potential's cell as it was.", "Our list of phases has no other structure of this formula, so none was compared.", "Tb is calculated as trivalent, with its 4f electrons held in the core, so their moment and levels are left out. Its PAW file is pslibrary's, regenerated with an added f projector that was set by agreement with VASP.", "Holding 4f in the core leaves false steps in formation energy from one lanthanide to the next. The energy above the hull mostly cancels these steps. A frozen 4f shell overstates the lanthanides' contraction. In our r²SCAN tests against measured cells, insulators' volumes were typically 2% too large with Pr or Nd and 1 to 2% too small with Dy to Tm, against 0.5% too large with Y, La or Lu.", "The gap in r²SCAN+rVV10 is usually too narrow, but the 4f levels that are left out, above all Pr's and Tb's, can really lie inside a wide gap, and make the real one narrower still."], "values": {"formation_energy_eV_per_atom": -1.736, "energy_above_hull_meV_per_atom": 36, "band_gap_eV": 3.98, "gap_is_direct": true, "least_direct_gap_eV": 3.98, "density_g_per_cm3": 4.25, "volume_Å3_per_atom": 36.31, "magnetic_order_without_4f_moments": "none", "dimensions_of_bonding": 3, "is_polar": false, "nearest_neighbours_Å": {"Cd–Br": 2.78, "Tb–Br": 2.81, "Rb–Br": 3.37}, "neighbours": {"Rb": "6 Br at 3.37 Å [RbBr₆ octahedron]", "Tb": "6 Br at 2.81 Å [TbBr₆ octahedron, angles 83 to 99°]", "Cd": "6 Br at 2.78 Å [CdBr₆ octahedron, angles 84 to 99°]", "Br": "1 Cd at 2.78 Å, 1 Tb at 2.81 Å and 1 Rb at 3.37 Å"}, "lowest_mixture_of_other_formulas": [{"formula": "Rb2TbBr5", "space_group": "Pnma", "share_of_atoms": 0.444, "formation_energy_eV_per_atom": -2.128, "structure_is_by_analogy": true}, {"formula": "CdBr2", "space_group": "P6_3mc", "share_of_atoms": 0.333, "formation_energy_eV_per_atom": -1.048, "structure_is_from": "the Materials Project"}, {"formula": "TbBr3", "space_group": "Cmcm", "share_of_atoms": 0.222, "formation_energy_eV_per_atom": -2.144, "structure_is_by_analogy": true}], "energy_above_that_mixture_meV_per_atom": 36}, "structure": {"cell": {"a": 7.228, "c": 14.444}, "sites": [["Rb", "2b", 0, 0, 0], ["Tb", "2c", "1/3", "2/3", 0.25], ["Cd", "2d", "2/3", "1/3", 0.25], ["Br", "12i", 0.0029, 0.3778, 0.6372]], "relaxed_in": "r²SCAN+rVV10", "before_relaxation": {"source": "a calculated one from the Alexandria database", "space_group": "P-31c", "cell": {"a": 7.339, "c": 15.242}, "sites": [["Rb", "2b", 0, 0, 0], ["Tb", "2c", "1/3", "2/3", 0.25], ["Cd", "2d", "2/3", "1/3", 0.25], ["Br", "12i", 0.0006, 0.3767, 0.6424]]}}, "notes_on_the_results": {"notes": ["Through its 6 Br, Tb shares edges with 3 Cd. Through its 6 Br, Cd shares edges with 3 Tb. That count leaves out Rb.", "The formation energy is relative to bcc Rb, hcp Tb (taken without spin, though weak 5d moments would lower that metal by about 20 meV per atom in r²SCAN with 4f frozen), hcp Cd and solid Br₂.", "No moments survive from a start with parallel spins.", "The band gap is direct, at Γ."], "on_the_method": {"known_error": "On compounds with a large volume per atom in our tests, it missed measured formation enthalpies by 0.06 eV per atom and volumes by 1.7% on average. Its competing phases and elements may have used any of our builds. Put on one zero, their energies agreed within 0.13 meV per atom in nine of ten, but about one magnetic run in fifty ended in another state."}}, "run_times": {"relaxation_and_ground_state": ["The learned potential PET-OMat, first guess at the structure, which DFT may not use (18 atoms): 6 s on 4 vCPUs (Intel Xeon).", "Our DFT code, r²SCAN+rVV10 single point (18 atoms, 32 k-points, spin-polarised): 13 s on 16 vCPUs (Intel Xeon).", "Our DFT code, r²SCAN+rVV10 relaxation, 2 runs (18 atoms): 18 s (75 k-points, 2 steps) and 32 s (32 k-points, 8 steps) on 16 vCPUs (Intel Xeon).", "Our DFT code, r²SCAN+rVV10 single point with band energies (18 atoms, 32 k-points, bands at 28 k-points): 17 s on 16 vCPUs (Intel Xeon).", "Our DFT code, r²SCAN+rVV10 single point with band energies (18 atoms, 32 k-points, bands at 3 k-points): 36 s on 4 vCPUs (Intel Xeon).", "Together these used 24 vCPU-minutes."]}}